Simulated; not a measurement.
{"formula": "Rb3MnF7", "space_group": "P4/mbm", "property": "orbital make-up of the electronic states", "method": {"name": "r²SCAN+U (U = 1.7 eV on Mn), with Löwdin's projections of the states", "program": "our DFT code", "known_error": "In our tests on eleven compounds of Cr to Ni, VASP's U, which acts on other orbitals than our DFT code's, gave the d states 1 to 9 points more of the valence edge, in one made the lowest empty state another band's, and moved the d states' centre up by up to 0.4 eV and the anion's p down by up to 0.6 in the five where those were compared, while another choice of orbitals often changes a share by 10 to 60% of itself."}, "notes": ["Our DFT code projects the states on free atoms' orbitals, made orthogonal by Löwdin's method, and our own script averages over energy, so counts and shares are approximate.", "A shell's centre is the mean energy of the middle 80% of its filled states, over all its element's atoms, and its marks are the means around their 10% and 90% points. Its count includes its share of the bonds, so a formally empty shell has one too.", "What a shell has below the lowest energy that is counted, as in the 2s bands of N, O and F, is left out, so its count can be short.", "Energies are from the valence-band top, and states are counted down to −12 eV, or −17 for Rb 4p. A shell may have gaps between its marks, so its centre is a mean and needn't be a level. Weight in a distant band can pull a mark far out, and the centre too.", "The U lowers the filled states of the shell that it acts on and raises the empty ones, so these figures depend on its size.", "The shares of the highest filled and the lowest empty state are means over any states that are degenerate with them. Those within 0.3 eV can differ, since a flatter band nearby can outweigh that state.", "The rest of the states lies in shells that aren't named, such as most elements' outer s, or in no orbital, as between the atoms. Most metals' empty p shells aren't projected on, so their neighbours' counts and shares take in part of that weight.", "These states are calculated without spin–orbit coupling, which would split Rb 4p.", "The remaining notes are on the crystal's structure and ground state.", "In our tests on five chlorides and bromides, the gap in r²SCAN with a U was up to 1.5 eV too narrow. We have tested no fluoride, whose gap may be several eV too narrow.", "r²SCAN+U can choose the wrong magnetic order, or give one to a crystal that really has none."], "caution": "The crystal's structure or ground state is in some doubt; see the notes after the results.", "structure": {"cell": {"a": 7.989, "c": 5.881}, "sites": [["Rb", "2a", 0, 0, 0], ["Rb", "4h", 0.1897, 0.6897, 0.5], ["Mn", "2d", 0, 0.5, 0], ["F", "2b", 0, 0, 0.5], ["F", "4g", 0.1601, 0.6601, 0], ["F", "8k", 0.3881, 0.8881, 0.2207]], "relaxed_in": "r²SCAN+U (U = 1.7 eV on Mn)", "starting_structure": "a measured one from the Crystallography Open Database"}, "values": {"filled_shells": {"Rb 4p": {"electrons_per_atom": 6.0, "centre_eV": -7.89, "lower_mark_eV": -8.2, "upper_mark_eV": -7.4}, "Mn 3d": {"electrons_per_atom": 4.6, "centre_eV": -4.54, "lower_mark_eV": -5.8, "upper_mark_eV": -1.6}, "F 2p": {"electrons_per_atom": 5.7, "centre_eV": -2.73, "lower_mark_eV": -4.9, "upper_mark_eV": -0.5}}, "shares_within_0.3_eV_of_the_valence_band_top_percent": {"F 2p": 97, "the rest": 3}, "shares_within_0.3_eV_of_the_conduction_band_bottom_percent": {"Mn 3d": 59, "F 2p": 37, "the rest": 4}, "shares_of_the_highest_filled_state_percent": {"F 2p": 97, "the rest": 3}, "shares_of_the_lowest_empty_state_percent": {"Mn 3d": 59, "F 2p": 36, "the rest": 5}, "other_spins_edge_below_the_valence_band_top_eV": 0.0, "other_spins_edge_above_the_conduction_band_bottom_eV": 0.6, "top_and_bottom_have_opposite_spins": true}, "ground_state": {"method": "r²SCAN+U", "program": "our DFT code", "energy_above_hull_meV_per_atom": 0, "magnetic_order": "ferromagnetic", "kind_of_order_is_decided_in_this_method": false}, "notes_on_the_results": {"notes": ["The highest energy at which Rb 4p holds most of the states is −7.49 eV, and the next band begins 1.65 eV above that.", "The remaining notes are on the crystal's structure and ground state.", "The magnetic order is undecided, since the lowest states are too close to rank with confidence."]}, "run_times": {"this_property": ["Our DFT code, r²SCAN+U single point with density of states (22 atoms, 80 k-points, 490-point k-mesh for the density of states, spin-polarised): 44 s on 16 vCPUs (AMD EPYC)."]}}